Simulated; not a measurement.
{"formula": "CeNiSnH", "space_group": "Pnma", "property": "barrier to an atom's migration", "of": {"atom": "H", "mechanism": "vacancy", "path": "the easiest"}, "method": {"name": "r²SCAN in a supercell, on paths from nudged elastic bands in the learned potential PET-OMat", "program": "The DFT code, with UPET 0.3.1 and ASE 3.30 for the paths", "known_error": ""}, "notes": ["The barrier is the least energy, above the lowest form of one isolated vacancy, at which the hops that were found join into an endless path. The energy to make the vacancy, its binding to other defects, and zero-point motion are left out.", "The supercell has 64 atoms and repeats every 11.1 Å, with the crystal's lattice held. The vacancy is neutral, since the crystal is a metal.", "The potential's own figures and the size corrections come from structures that the learned potential PET-OMat relaxed and DFT didn't. The potential was trained on PBE.", "Each energy has its own size correction, for the strain between the defect and its periodic copies, which the potential finds in a cell of 320 atoms.", "The search follows a limited number of forms and hops, and can miss a lower path.", "Fixed settings of the search for hops, unless a run says otherwise: BFGS relaxes the defect's forms to 0.015 eV/Å or for 150 steps, whichever comes first. Each hop is first relaxed halfway along, in up to 5 of the roomiest ways past the atoms in between. Only hops that may bear on a barrier, and a few more, get a band, by one of those ways. Another way gets one only if its middle lies below that band's top, so a lower way can be missed. A band starts with 5 to 9 images between its ends, and has springs of 1 eV/Å² and the improved tangent. FIRE moves it to 0.3 eV/Å or for 25 steps, and then, with its top image climbing and looser limits for the others, to 0.04 eV/Å or for 80 steps. A band that passes a resting place is split there. A top image that hasn't settled is then moved on its own, by BFGS. A hop is given up if its ends relax to other places, if over 0.12 eV/Å is left on its top image, or if an atom jumps over 2.2 Å between images. In a larger cell BFGS relaxes each form and saddle to 0.01 eV/Å or for 110 steps, with a saddle kept from moving along its unstable mode, or along its band if none is found. It counts as lost there if its fastest atom's distance to one of its 4 nearest neighbours changes by over 0.3 Å. Any band still running 120 minutes into the search is stopped, and so is any relaxation at 180 minutes.", "Fixed settings of the denser bands in PET-OMat: up to 12 hops that still have no saddle, and may decide the easiest path or the barrier that was asked for, get such bands from two starts, and keep the lower. Those have 7 to 35 images between their ends, whatever number the run has set, and springs of 5 eV/Å². FIRE moves them whole for up to 250 steps, and only then do their top images climb, by BFGS. They are given up 220 minutes into the search, and in this potential the search's other two limits on time are 180 minutes longer than usual.", "Fixed settings of DFT's correction of a hop: it takes up to 10 quasi-Newton steps, which start from the potential's force constants and move no atom over 0.2 Å. They end once the next is predicted to change the energy by under 0.02 eV, or 0.06 after the last that is allowed, and that change is added. A saddle whose first forces reach 0.15 eV/Å (rms) is also tested by a step off it, if any step is left.", "The values leave out spin–orbit coupling.", "The remaining notes are on the crystal's structure and ground state.", "A measured crystal that otherwise matches it is reported with a distortion to a lower symmetry, which the calculated one lacks.", "r²SCAN leaves the 4f electron of trivalent Ce at the Fermi level, which can make an insulator a metal. A partly filled 4f shell has several states in r²SCAN, and a calculation can end in one that is up to 0.1 eV per atom above the lowest.", "r²SCAN can give a metal moments that are too large, or that the real one lacks, and can choose the wrong order."], "structure": {"cell": {"a": 7.226, "b": 4.414, "c": 8.444}, "sites": [["Ce", "4c", 0.0111, 0.25, 0.192], ["Ni", "4c", 0.281, 0.25, 0.9013], ["Sn", "4c", 0.16, 0.25, 0.5687], ["H", "4c", 0.0639, 0.25, 0.9207]], "relaxed_in": "r²SCAN", "starting_structure": "a measured one, of the deuterated compound, from the Crystallography Open Database"}, "values": {"barrier_eV": 0.84, "path_crosses_the_crystal": "along a", "hops_calculated_in_DFT": [{"between": "two H sites", "length_Å": 4.62, "direction": "in the ac plane", "saddle_above_the_lowest_form_eV": 0.84}, {"between": "two H sites", "length_Å": 2.74, "saddle_above_the_lowest_form_eV": 1.19}], "neighbours_of_the_moving_atom": {"at_the_limiting_saddle": "1 Ni at 1.54 Å and 1 Sn at 2.22 Å", "nearest_other_atom_there": "Ce at 2.51 Å", "nearest_Ni_there_had_they_not_moved": "1.12 Å", "nearest_Ni_when_it_is_on_its_lattice_site": "1 at 1.58 Å"}, "size_correction_in_the_barrier_eV": 0.0, "by_the_learned_potential_alone": {"barrier_eV": 0.84, "energies_along_the_limiting_hop_without_size_correction_eV": [0.0, 0.15, 0.6, 0.84, 0.71, 0.75, 0.83, 0.74, 0.61, 0.82, 0.28, 0.01, 0.0], "limiting_hop_bows_by_Å": 1.1}}, "ground_state": {"method": "r²SCAN", "program": "dft", "energy_above_hull_meV_per_atom": 2, "magnetic_order": "antiferromagnetic"}, "notes_on_the_results": {"notes": ["In the potential, and before any correction for the cell's size, the limiting hop has a resting place on the way, 0.23 eV below the saddle.", "The supercell's net moment is 0.5 μB with the vacancy at rest, and 0.6 at the saddle. Each was started from one pattern of spins, and other states of the spins or orbitals, which weren't searched, could shift the barrier.", "On the potential's vacancy and saddle, r²SCAN found forces of 0.09 eV/Å (rms). Relaxing them in r²SCAN moved atoms by up to 0.19 Å. That took 1 step for the vacancy and 1 step for the saddle.", "Of 4 candidate hops, the potential has a finished band for each. With no correction for the cell's size, it has the limiting hop's top at 0.84 eV. The lowest hops that this calculation left to the potential are one of 5.47 Å, with its top at 1.08 eV; one of 4.41 Å along b, at 1.30 eV.", "Joining hops into one network in all three directions takes 1.19 eV, by a calculation that rests partly on structures which only the potential relaxed.", "To the potential this lattice is stretched, with a mean tension of 2.7 GPa, which can shift its own values. The cells of the vacancy and the saddle may have ended in different states of their partly filled f shells, which would shift the barrier. PET-OMat takes no spins as input, and learned mostly from parallel ones.", "In the supercell the potential has 0.84 eV for the saddle that limits its own easiest path, and on the same structures, with no atom moved, a second potential, MACE-MPA-0, has 0.83 eV.", "The remaining notes are on the crystal's structure and ground state.", "The crystal's relaxation began in space group Pna2_1 with 16 atoms in the primitive cell, and ended within 0.03 Å of the higher symmetry of space group Pnma."]}, "run_times": {"this_property": ["The learned potential PET-OMat, relaxations and nudged elastic bands for a vacancy's hops, then single points of the smaller cell in MACE-MPA-0 (63 atoms, at least 4 paths, minima and saddles relaxed again with 319 atoms): 4.3 min on 16 vCPUs (AMD EPYC).", "The learned potential PET-OMat, finite-difference Hessian to precondition DFT's steps, 3 runs (63 atoms): 26 to 30 s each on 4 vCPUs (Intel Xeon), summing to 85 s.", "r²SCAN single point, 6 runs (63 atoms, 4×4×4 k-mesh, spin-polarised): 5.7 to 9.8 min each on 16 vCPUs (AMD EPYC), summing to 45 min.", "Together these used 13 vCPU-hours."]}}